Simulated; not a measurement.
{"formula": "NiPSe3", "space_group": "C2/m", "property": "magnetic ordering temperature, exchange couplings and magnons", "method": {"name": "r²SCAN linear response, with a classical Monte Carlo", "program": "The DFT code and UppASD 6.0.2"}, "notes": ["The spins are turned slightly, with all the electrons free to relax, and the energy is mapped on E = −Σ J e·e over pairs of unit vectors, so a positive J favours parallel spins.", "The magnons are from linear spin-wave theory without anisotropy.", "The Curie–Weiss temperature is much rougher than an ordering temperature, and can have the wrong sign where couplings compete.", "A coupling's neighbours are the number of such pairs that an atom of its first site has, on average.", "With the same couplings, quantum spins S would have mean-field and Curie–Weiss temperatures (S + 1)/S times as large as these classical ones.", "An element's sites are numbered as they come in the structure.", "The remaining notes are on the crystal's structure and ground state.", "Without a U, the gap in r²SCAN+rVV10 of a compound with moments on an open d shell can be several times too narrow.", "r²SCAN+rVV10 can choose the wrong magnetic order, or give one to a crystal that really has none."], "caution": "Some of these results are doubtful; see the notes after them.", "structure": {"cell": {"a": 6.132, "b": 10.626, "c": 6.886, "beta": 106.75}, "sites": [["Ni", "4g", 0, 0.167, 0], ["P", "4i", 0.4456, 0, 0.8339], ["Se", "4i", 0.2284, 0, 0.2413], ["Se", "8j", 0.2465, 0.175, 0.7594]], "relaxed_in": "r²SCAN+rVV10", "starting_structure": "a calculated one from the Materials Project"}, "values": {"neel_temperature_K": 132, "mean_field_temperature_K": 227, "curie_weiss_temperature_K": -160, "model_keeps_the_order": true, "magnon_bandwidth_meV": 75, "fastest_magnon_speed_km_per_s": 45, "slowest_magnon_speed_km_per_s": 10, "mean_spins_with_what_they_induce_μB": {"Ni": 1.86}, "chief_couplings": [{"pair": "Ni–Ni", "distance_Å": 3.54, "neighbours": 3, "spins": "33% opposed", "J_meV": 5.5}, {"pair": "Ni–Ni", "distance_Å": 6.13, "neighbours": 6, "spins": "67% opposed", "J_meV": 0.6}, {"pair": "Ni–Ni", "distance_Å": 7.08, "neighbours": 3, "spins": "opposed", "J_meV": -17.2}, {"pair": "Ni–Ni", "distance_Å": 7.75, "neighbours": 2, "spins": "opposed", "J_meV": -1.5}, {"pair": "Ni–Ni", "distance_Å": 7.79, "neighbours": 2, "spins": "parallel", "J_meV": -1.4}, {"pair": "Ni–Ni", "distance_Å": 8.54, "neighbours": 4, "spins": "opposed", "J_meV": -0.37}]}, "measured": ["Measured: Néel temperature 206 K.", "Measured: Néel temperature 206 K (by neutron scattering)."], "ground_state": {"method": "r²SCAN+rVV10", "program": "dft", "energy_above_hull_meV_per_atom": 0, "magnetic_order": "antiferromagnetic"}, "notes_on_the_results": {"notes": ["In this calculation it is an insulator. The moment on Se2 (0.12 μB) counts as induced, and not as a spin. Induced moments are by Hirshfeld's partitioning.", "All of one atom's couplings add up to: Ni +58.7 meV. In such a sum each counts as positive where it favours this order. The model fades them out between 7 and 14 Å, and each sum is of the faded ones, though the chief couplings are given whole. In the model, parallel spins lie 50 meV per spin above this order, with the structure held.", "In the model this order is stable against every small turn, so no spiral, canting or other order lies lower.", "In one direction its order has next to no stiffness, since its layers or chains are hardly coupled or since couplings cancel, and a lone layer or chain of such spins never quite orders. So the Monte Carlo's figure is only an estimate: the temperature at which the order spreads across the finite sample that was simulated, or across one of its layers. Whether and where the real crystal orders would depend on its anisotropy and on quantum fluctuations, which are left out.", "The response is on a k-mesh of 48 points, with a smearing of 0.05 eV.", "For Cr, Mn, Fe and Ni, r²SCAN's couplings are usually too strong (judging by Alaei et al., arXiv:2504.15764). Classical spins order too low, which partly hides that in the temperature."]}, "run_times": {"this_property": ["r²SCAN single point (20 atoms, 40 k-points, spin-polarised, light settings): 21 s on 16 vCPUs (AMD EPYC).", "r²SCAN single point with exchange couplings (20 atoms, 48 k-points, spin-polarised): 6.8 min on 16 vCPUs (Intel Xeon).", "UppASD, classical Heisenberg Monte Carlo temperature scan with the model's ground state and spin waves (4 spins and 200 couplings per cell, supercells of some thousands of spins): 96 s on 2 vCPUs (AMD EPYC).", "Together these used 2.0 vCPU-hours."]}}